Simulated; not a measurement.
{"material": "amorphous Nb₀.₉Nd₀.₁O₂.₄ on 4H-SiC", "family": "amorphous insulators on GaN and silicon carbide", "design": {"channel": "4H-SiC", "host": "Nb", "guest": "Nd", "share": 0.1, "nitrogen": 0}, "what": "one cell of amorphous Nb₀.₉Nd₀.₁O₂.₄", "formula": "Nb27Nd3O72", "method": "Quenched from the melt with the learned potential PET-MAD, which also gave the vibrations, and relaxed with its cell in r²SCAN (our DFT code). The gap with vibrations is from one snapshot, so its difference from the gap at rest is noisy. A gap is at Γ. It passes over one filled level for every 20 anions, and up to as many empty ones that are spread over fewer than ten atoms. The number of empty levels that are passed over is 0 in r²SCAN, 0 in HSE06, and in dielectric-dependent PBE0 0 at rest and 1 in the snapshot. So those four gaps may not all end on the same level. With no empty level passed over in each, and the same filled ones, the gaps would be 3.44, 4.49, 5.20 and 4.88 eV. Our DFT code is version 0.2.0, and VASP is version 6.6.1, in our patched build r10. PET-MAD gives forces in two ways, as the gradient of its energy and by a quicker direct prediction, which needn't agree with it. This cell was quenched with the gradient, and the glasses in the method's own check against measurements with the direct forces. The optical permittivity is from r²SCAN in VASP.", "check_against_measurements": {"summary": "Barriers for holes were compared with 18 photoemission values from three groups, mostly of simple oxides on GaN. A change of insulator within one group's values was 0.63 eV off, against 1.03 eV for predicting no change, but among the metal oxides alone it was hardly better than predicting no change. Barriers for electrons failed the same check (1.6 eV off, no better than no change), and oxynitrides, the interface's own dipole and the other properties are unchecked.", "properties": {"barrier for holes": {"bar": "missed, with an error in a change of 0.63 eV, where 0.5 was allowed and predicting no change gives 1.03", "least_change_taken_as_resolved": "0.65 eV"}}, "failed": {"barrier for electrons": "an error in a change of 1.63 eV, against a bar of 0.50 and 1.60 for predicting no change"}}, "known_limit": "Against 12 measured cases on GaN and SiC, ten of this method's conduction edges were within about 0.8 eV, as often high as low. MgO's was about 3 eV too low, and that of an oxide of Al and Ti 1.5 eV too high. So a change in the barrier for electrons between insulators was no better than predicting none. Where our DFT code holds a lanthanide's 4f shell in the core, it uses pslibrary's PAW files with an added f projector. That projector was set by agreement with VASP, so a repeat in VASP isn't wholly independent.", "caveats": ["The learned potential treated Nd as La. DFT has Nd with its 4f shell in the core, so the edges leave out any 4f levels.", "By our own rule, a cell is partly crystallised if its cations' strongest Bragg peak is over half a perfect crystal's. Glassy ones have 0.15 to 0.4 of it, and some lie between.", "The hybrid's gaps of these glasses can miss those of real films by about 2 eV either way. Silica's is 9.9 eV against a measured 8.9 (Afanas'ev and Stesmans, 2000), and MgO's barriers on GaN are 2.3 eV for holes and 0.1 for electrons, against a measured 1.2 and 2.8 (Supardan and colleagues, 2019)."], "quench_ps": 13.8, "partly_crystallised": false, "density_g_cm3": 4.21, "optical_permittivity_zz": 4.09, "gap_ev": {"r2scan": 3.435, "hse06": 4.49, "dielectric_dependent_pbe0": 5.204, "dielectric_dependent_pbe0_with_vibrations": 4.981}, "cations": {"Nb": {"anions_around": 5.481, "median_bond_angstrom": 1.965}, "Nd": {"anions_around": 7.0, "median_bond_angstrom": 2.462}}, "largest_force_left_ev_angstrom": 0.044, "structure_from_learned_potential": {"lattice_angstrom": [[11.775, 0.0, 0.0], [0.0, 11.775, 0.0], [0.0, 0.0, 11.775]], "sites_fractional": [["O", 0.0029, 0.8739, 0.4409], ["O", 0.2779, 0.1674, 0.9154], ["O", 0.9967, 0.3514, 0.6934], ["O", 0.8917, 0.1513, 0.6769], ["Nb", 0.5896, 0.0663, 0.8663], ["O", 0.3375, 0.1302, 0.457], ["O", 0.1332, 0.1254, 0.7382], ["O", 0.989, 0.9696, 0.1044], ["O", 0.9711, 0.6714, 0.3497], ["Nd", 0.2981, 0.473, 0.1941], ["Nb", 0.4796, 0.0961, 0.5701], ["Nb", 0.0455, 0.205, 0.6418], ["O", 0.6269, 0.739, 0.7429], ["O", 0.5978, 0.3227, 0.7293], ["Nb", 0.5334, 0.4211, 0.6099], ["O", 0.5004, 0.2611, 0.5066], ["O", 0.7558, 0.7683, 0.0265], ["Nb", 0.8894, 0.7156, 0.9569], ["O", 0.593, 0.5774, 0.2357], ["O", 0.3948, 0.9763, 0.627], ["O", 0.2785, 0.7202, 0.9349], ["O", 0.0165, 0.0601, 0.2884], ["O", 0.0315, 0.539, 0.7638], ["O", 0.8816, 0.1778, 0.1189], ["Nb", 0.1289, 0.0284, 0.1607], ["O", 0.0376, 0.7812, 0.9282], ["Nb", 0.1017, 0.9934, 0.4316], ["Nb", 0.0613, 0.6587, 0.4885], ["O", 0.798, 0.5769, 0.6853], ["O", 0.3684, 0.6952, 0.2341], ["O", 0.426, 0.5667, 0.0605], ["O", 0.3753, 0.7527, 0.6839], ["O", 0.7642, 0.838, 0.5527], ["O", 0.2652, 0.5539, 0.7401], ["Nd", 0.4235, 0.9647, 0.3001], ["Nb", 0.8669, 0.3073, 0.0335], ["O", 0.7684, 0.1266, 0.3051], ["Nb", 0.8463, 0.7915, 0.4235], ["Nb", 0.4596, 0.1759, 0.1049], ["Nb", 0.6452, 0.1957, 0.3686], ["O", 0.1359, 0.1657, 0.092], ["O", 0.5669, 0.4726, 0.9116], ["Nb", 0.9644, 0.5524, 0.2193], ["O", 0.2064, 0.9131, 0.071], ["O", 0.8272, 0.8987, 0.3113], ["Nd", 0.4442, 0.6445, 0.8413], ["Nb", 0.8663, 0.0306, 0.2031], ["Nb", 0.2992, 0.084, 0.7831], ["Nb", 0.6878, 0.5171, 0.3473], ["O", 0.7141, 0.1959, 0.5184], ["O", 0.866, 0.5759, 0.9012], ["O", 0.0987, 0.5188, 0.5414], ["O", 0.5962, 0.0952, 0.6862], ["O", 0.7159, 0.1721, 0.8412], ["O", 0.8055, 0.3743, 0.8739], ["O", 0.7944, 0.3614, 0.6534], ["O", 0.9976, 0.2758, 0.9353], ["O", 0.6613, 0.9301, 0.8825], ["O", 0.198, 0.7322, 0.5065], ["O", 0.5274, 0.542, 0.6956], ["O", 0.5565, 0.0481, 0.4388], ["O", 0.1081, 0.518, 0.2533], ["Nb", 0.3193, 0.2859, 0.4931], ["Nb", 0.7448, 0.2145, 0.6738], ["O", 0.1778, 0.3069, 0.5822], ["Nb", 0.1568, 0.2803, 0.9577], ["O", 0.3765, 0.4177, 0.5829], ["O", 0.7054, 0.318, 0.0494], ["O", 0.9277, 0.425, 0.1146], ["O", 0.6575, 0.3474, 0.3252], ["O", 0.745, 0.6711, 0.3895], ["O", 0.556, 0.0309, 0.0337], ["O", 0.9506, 0.6623, 0.1077], ["O", 0.7567, 0.9734, 0.1106], ["O", 0.1891, 0.3515, 0.8171], ["O", 0.6186, 0.492, 0.4886], ["O", 0.3009, 0.3552, 0.3595], ["O", 0.3451, 0.0804, 0.144], ["O", 0.9385, 0.7088, 0.569], ["O", 0.5605, 0.8459, 0.1898], ["Nb", 0.6314, 0.3396, 0.9023], ["Nb", 0.4903, 0.6778, 0.1471], ["O", 0.2095, 0.977, 0.3052], ["O", 0.2247, 0.934, 0.8118], ["O", 0.8508, 0.7899, 0.8089], ["O", 0.5227, 0.2196, 0.9434], ["Nb", 0.1855, 0.8376, 0.9324], ["O", 0.4137, 0.8302, 0.4443], ["Nb", 0.3217, 0.8317, 0.5668], ["Nb", 0.1588, 0.4594, 0.697], ["O", 0.3627, 0.1851, 0.6768], ["Nb", 0.6327, 0.8799, 0.0462], ["O", 0.5242, 0.7619, 0.9989], ["O", 0.8398, 0.4877, 0.3091], ["O", 0.0475, 0.131, 0.4993], ["O", 0.5389, 0.1481, 0.2438], ["Nb", 0.7647, 0.7384, 0.6888], ["O", 0.1878, 0.3962, 0.0492], ["O", 0.4071, 0.3166, 0.1277], ["O", 0.4375, 0.023, 0.838], ["Nb", 0.8839, 0.4655, 0.7587], ["O", 0.1966, 0.9498, 0.5476]]}, "structure_after_r2scan": {"lattice_angstrom": [[11.598, 0.055, 0.311], [0.055, 11.808, 0.352], [0.311, 0.352, 11.807]], "sites_fractional": [["O", 0.0175, 0.8516, 0.4386], ["O", 0.2501, 0.155, 0.9122], ["O", 0.0021, 0.3393, 0.6938], ["O", 0.8781, 0.1474, 0.6718], ["Nb", 0.5802, 0.0709, 0.8644], ["O", 0.3471, 0.1348, 0.4404], ["O", 0.1221, 0.1154, 0.7286], ["O", 0.0079, 0.9881, 0.0953], ["O", 0.9879, 0.6606, 0.352], ["Nd", 0.3013, 0.4784, 0.1763], ["Nb", 0.4783, 0.1054, 0.5721], ["Nb", 0.0389, 0.1986, 0.6292], ["O", 0.6328, 0.729, 0.7532], ["O", 0.5834, 0.3329, 0.722], ["Nb", 0.5039, 0.4256, 0.6129], ["O", 0.4887, 0.2742, 0.5116], ["O", 0.7519, 0.7632, 0.0271], ["Nb", 0.8902, 0.7024, 0.9627], ["O", 0.6075, 0.5854, 0.2335], ["O", 0.3964, 0.9796, 0.6251], ["O", 0.2831, 0.7204, 0.9514], ["O", 0.0268, 0.0547, 0.2821], ["O", 0.0398, 0.5304, 0.761], ["O", 0.8755, 0.1778, 0.1031], ["Nb", 0.153, 0.0419, 0.1627], ["O", 0.0383, 0.777, 0.9466], ["Nb", 0.0984, 0.9857, 0.4316], ["Nb", 0.0709, 0.6584, 0.4933], ["O", 0.8006, 0.5682, 0.7031], ["O", 0.3618, 0.6651, 0.2401], ["O", 0.4466, 0.5734, 0.0588], ["O", 0.3793, 0.7616, 0.6967], ["O", 0.7694, 0.828, 0.5513], ["O", 0.273, 0.5609, 0.7634], ["Nd", 0.4319, 0.9815, 0.3102], ["Nb", 0.8485, 0.3194, 0.0412], ["O", 0.7826, 0.1269, 0.2995], ["Nb", 0.851, 0.7804, 0.4199], ["Nb", 0.4679, 0.1848, 0.1042], ["Nb", 0.6575, 0.196, 0.3592], ["O", 0.1404, 0.1895, 0.102], ["O", 0.5643, 0.4778, 0.8946], ["Nb", 0.9602, 0.5413, 0.234], ["O", 0.217, 0.9195, 0.0755], ["O", 0.8432, 0.8955, 0.3075], ["Nd", 0.4544, 0.6528, 0.85], ["Nb", 0.8778, 0.0249, 0.1895], ["Nb", 0.2828, 0.081, 0.7833], ["Nb", 0.6864, 0.5109, 0.3511], ["O", 0.7128, 0.2148, 0.5069], ["O", 0.876, 0.5619, 0.9155], ["O", 0.1171, 0.5175, 0.5437], ["O", 0.5934, 0.1035, 0.6827], ["O", 0.7035, 0.1821, 0.8335], ["O", 0.7973, 0.3697, 0.8787], ["O", 0.7999, 0.3641, 0.6577], ["O", 0.9957, 0.3215, 0.945], ["O", 0.66, 0.9356, 0.8799], ["O", 0.2036, 0.7305, 0.5309], ["O", 0.4934, 0.5479, 0.6876], ["O", 0.5649, 0.0607, 0.4399], ["O", 0.1053, 0.4929, 0.2353], ["Nb", 0.3152, 0.2858, 0.4772], ["Nb", 0.7392, 0.2226, 0.6639], ["O", 0.1593, 0.2758, 0.536], ["Nb", 0.1544, 0.2936, 0.9594], ["O", 0.3366, 0.4131, 0.5945], ["O", 0.6795, 0.31, 0.0494], ["O", 0.8905, 0.422, 0.1404], ["O", 0.6586, 0.3529, 0.3133], ["O", 0.7499, 0.6696, 0.3837], ["O", 0.5605, 0.0382, 0.0337], ["O", 0.9357, 0.6502, 0.1193], ["O", 0.7629, 0.9659, 0.111], ["O", 0.1995, 0.3406, 0.8036], ["O", 0.6013, 0.4903, 0.4879], ["O", 0.316, 0.3725, 0.3482], ["O", 0.3452, 0.0909, 0.1469], ["O", 0.9352, 0.6906, 0.5714], ["O", 0.5472, 0.8466, 0.1896], ["Nb", 0.6237, 0.3413, 0.896], ["Nb", 0.4927, 0.6798, 0.1539], ["O", 0.2228, 0.9826, 0.3071], ["O", 0.2206, 0.9272, 0.8158], ["O", 0.8613, 0.7764, 0.8086], ["O", 0.5058, 0.2231, 0.9348], ["Nb", 0.1865, 0.8364, 0.9484], ["O", 0.4194, 0.8359, 0.4477], ["Nb", 0.3245, 0.8343, 0.5744], ["Nb", 0.1874, 0.4666, 0.6996], ["O", 0.3481, 0.1826, 0.6677], ["Nb", 0.6346, 0.8821, 0.044], ["O", 0.5233, 0.7728, 0.0009], ["O", 0.8454, 0.4779, 0.3469], ["O", 0.02, 0.1039, 0.501], ["O", 0.5481, 0.1518, 0.2397], ["Nb", 0.775, 0.7299, 0.6933], ["O", 0.2105, 0.4123, 0.022], ["O", 0.414, 0.3235, 0.1241], ["O", 0.43, 0.0282, 0.8379], ["Nb", 0.8965, 0.4554, 0.7638], ["O", 0.1974, 0.9506, 0.5452]]}, "run_times": ["r²SCAN and HSE06 on the channel's crystal in our DFT code (8 atoms): 8 s on 16 vCPUs (Intel Xeon).", "melt and quench of the insulator on the channel with PET-MAD, 10 runs (275 atoms): 1,355 to 1,868 s each on 16 vCPUs (AMD EPYC).", "r²SCAN relaxation of the stack in our DFT code, 10 runs (371 atoms): 282 to 1,020 s each on 16 vCPUs (AMD EPYC, Intel Xeon).", "melt, quench and vibrations of the glass with PET-MAD, on its energy's gradient, 6 runs (102 atoms): 2,807 to 4,243 s each on 4 vCPUs (AMD EPYC).", "r²SCAN relaxation of the glass in our DFT code, 6 runs (102 atoms): 261 to 881 s each on 16 vCPUs (AMD EPYC, Intel Xeon).", "levels of the glass in our DFT code, once with HSE06 and twice with dielectric-dependent PBE0, 6 runs (102 atoms): 268 to 531 s each on 16 vCPUs (AMD EPYC)."]}